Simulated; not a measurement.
{"material": "amorphous Zr₀.₇Mg₀.₃O₁.₇ on monolayer WS₂", "family": "amorphous insulators on monolayer channels", "design": {"channel": "WS2", "host": "Zr", "guest": "Mg", "share": 0.3, "nitrogen": 0}, "what": "one periodic stack of amorphous Zr₀.₇Mg₀.₃O₁.₇ and monolayer WS₂, with two interfaces", "formula": "Mg13W12Zr30H8O77S24", "method": "A stack is periodic, with one perfect trigonal prismatic sheet of 12 formula units between the two faces of a film of the insulator. The film was melted and quenched alone by the learned potential PET-MAD, with every mass set to 25 u, and four hydrogens on each face, which extra anions balance (two H₂O in an oxide). Restraints kept it within 21 Å, the anions apart, and each hydrogen on an anion near its face. That potential, with D3's dispersion, laid the sheet on the film and set the stack's height. Then r²SCAN+rVV10 relaxed its atoms for up to about eight steps at Γ, and r²SCAN at one other k-point lined up the sheet and the film's middle by the potentials at their atoms. The insulator's edges are medians over 6 cells of the glass alone, which PET-MAD quenched and r²SCAN relaxed. They are from PBE0 with 1/ε∞ of exact exchange, in one snapshot of PET-MAD's zero-point and 300 K vibrations. The sheet is cut from the 2H crystal, as r²SCAN+rVV10 relaxes that. Its edges are the free sheet's in HSE06, each moved as spin–orbit coupling moves r²SCAN's. The code is our DFT code, but for the crystal, the spin–orbit shifts and the glass's ε∞, which are VASP's.", "check_against_measurements": {"summary": "This method failed its check, against 20 barriers for holes by photoemission on MoS₂ and WS₂ of one or more layers. A change of insulator was 1.31 eV off (root mean square), where 0.5 was allowed and predicting no change gives 1.28. The values were 1.0 eV off, and the worst, one each of TiO₂ and ZnO, 2.5 eV. Three changes of channel on silica were 0.95 eV off, against 0.57. Six conduction edges by internal photoemission were from 0.4 eV too low to 1.4 eV too high. These figures are from before hydrogen was tethered to the anions in the melt. The channel's gap, which the barrier for electrons subtracts, is unchecked, as are the density, the permittivity and the bonds.", "properties": {}}, "caveats": ["The barriers rest on the dipoles of the film's faces, which the potential and the assumed amount of hydrogen set, and the standard errors leave that out. The potential feels no long-range field, and nothing keeps a film unpolarised. So a stack's barriers are for the film's middle, between faces whose own can differ by 2 eV. An insulator that is grown on a sheet may meet it quite differently, and its screening of the sheet's gap isn't included.", "A stack has a gap if r²SCAN gives it over 0.3 eV at its one k-point. The others are averaged in, and the mean is unsound if they are the majority.", "By our own rule, a cell is partly crystallised if its cations' strongest Bragg peak is over half a perfect crystal's. Glassy ones have 0.15 to 0.4 of it, and some lie between.", "The hybrid's gaps of these glasses can miss those of real films by about 2 eV either way. Silica's is 9.9 eV against a measured 8.9 (Afanas'ev and Stesmans, 2000).", "The quick quench leaves defects in some films, such as molecules of water, or silicon with under four anions."], "against_photoemission": "This very pair wasn't compared. In the check's ZrO₂ on monolayer WS₂, the barrier for holes is 0.57 eV below one group's measured value. This design may miss by another amount.", "this_stack": {"electron_barrier_ev": 2.093, "hole_barrier_ev": 1.533, "r2scan_gap_at_one_k_point_ev": 2.462}, "mean_of_all_stacks": {"electron_barrier_ev": 2.061, "hole_barrier_ev": 1.567, "percent_with_a_gap": 100.0}, "partly_crystallised": false, "strongest_bragg_peak_of_the_cations": 0.254, "closest_pair_across_without_hydrogen": {"atoms": "S–O", "angstrom": 2.85}, "hydrogens_on_no_anion": 0, "oxygens_with_two_or_more_hydrogens": 0, "quench_ps": 14.7, "structure_from_learned_potential": {"lattice_angstrom": [[10.97, 0.0, 0.0], [-5.485, 9.5, 0.0], [0.0, 0.0, 25.223]], "sites_fractional": [["W", 0.174, 0.6566, 0.0571], ["S", 0.8406, 0.3228, 0.9959], ["S", 0.8414, 0.3236, 0.1198], ["W", 0.3404, 0.9895, 0.0581], ["S", 0.0072, 0.6561, 0.9956], ["S", 0.0081, 0.6558, 0.1196], ["W", 0.1737, 0.1558, 0.0578], ["S", 0.8401, 0.8225, 0.9964], ["S", 0.8416, 0.8235, 0.1205], ["W", 0.3417, 0.4886, 0.0583], ["S", 0.0056, 0.1541, 0.9962], ["S", 0.0077, 0.1568, 0.12], ["W", 0.5073, 0.8247, 0.059], ["S", 0.1749, 0.4864, 0.9968], ["S", 0.1737, 0.4894, 0.1182], ["W", 0.5072, 0.3231, 0.058], ["S", 0.1738, 0.989, 0.996], ["S", 0.1736, 0.9894, 0.1198], ["W", 0.6752, 0.6565, 0.0589], ["S", 0.3405, 0.3233, 0.9956], ["S", 0.3401, 0.3225, 0.12], ["W", 0.8403, 0.9892, 0.0585], ["S", 0.5091, 0.659, 0.9983], ["S", 0.5067, 0.6563, 0.1206], ["W", 0.6739, 0.1565, 0.0582], ["S", 0.3415, 0.8235, 0.9961], ["S", 0.3384, 0.8219, 0.1201], ["W", 0.8406, 0.4898, 0.0578], ["S", 0.5073, 0.1565, 0.9961], ["S", 0.5069, 0.1566, 0.12], ["W", 0.007, 0.8223, 0.058], ["S", 0.6738, 0.4905, 0.9962], ["S", 0.674, 0.489, 0.1202], ["W", 0.0059, 0.3206, 0.0578], ["S", 0.6738, 0.9896, 0.9965], ["S", 0.6746, 0.9911, 0.1205], ["O", 0.7329, 0.1133, 0.4503], ["Zr", 0.2676, 0.7979, 0.6631], ["O", 0.3234, 0.3427, 0.8384], ["Zr", 0.1116, 0.5565, 0.5678], ["Mg", 0.0855, 0.8326, 0.5781], ["O", 0.9199, 0.8107, 0.6216], ["Zr", 0.6526, 0.3564, 0.3837], ["Zr", 0.2417, 0.851, 0.4658], ["O", 0.3633, 0.9405, 0.7284], ["O", 0.8008, 0.7671, 0.4378], ["Zr", 0.0908, 0.4503, 0.3026], ["Zr", 0.4242, 0.7802, 0.7703], ["O", 0.0659, 0.3982, 0.6745], ["O", 0.6415, 0.1725, 0.5423], ["Zr", 0.7629, 0.7232, 0.5645], ["O", 0.2457, 0.9549, 0.6214], ["O", 0.7658, 0.144, 0.7022], ["Zr", 0.7655, 0.0732, 0.5251], ["O", 0.2667, 0.2268, 0.7386], ["O", 0.5283, 0.6882, 0.3946], ["O", 0.4593, 0.5833, 0.8854], ["O", 0.2173, 0.6728, 0.7307], ["O", 0.3035, 0.8237, 0.8288], ["O", 0.195, 0.426, 0.5608], ["O", 0.548, 0.8939, 0.5265], ["Zr", 0.5136, 0.8015, 0.5964], ["O", 0.5647, 0.4572, 0.3508], ["O", 0.6881, 0.9642, 0.3462], ["Zr", 0.5617, 0.1097, 0.71], ["O", 0.9981, 0.5918, 0.7959], ["Zr", 0.8165, 0.1057, 0.7753], ["O", 0.9751, 0.1427, 0.4956], ["Zr", 0.8628, 0.2957, 0.6432], ["Zr", 0.6454, 0.7175, 0.7066], ["O", 0.9204, 0.0325, 0.8191], ["O", 0.4111, 0.1576, 0.6701], ["O", 0.9161, 0.0097, 0.3941], ["Zr", 0.9839, 0.6952, 0.3462], ["O", 0.8428, 0.5095, 0.4047], ["O", 0.0505, 0.2633, 0.7598], ["Zr", 0.9608, 0.9574, 0.468], ["O", 0.5528, 0.2853, 0.4511], ["O", 0.787, 0.898, 0.5262], ["O", 0.1329, 0.8897, 0.3273], ["O", 0.6655, 0.4892, 0.8332], ["O", 0.0859, 0.2693, 0.8774], ["O", 0.1594, 0.497, 0.2291], ["O", 0.1647, 0.004, 0.4432], ["Mg", 0.0307, 0.5188, 0.4216], ["Mg", 0.9097, 0.8735, 0.7771], ["Zr", 0.2416, 0.4777, 0.8767], ["O", 0.7471, 0.5561, 0.5279], ["O", 0.4447, 0.1489, 0.3169], ["Zr", 0.4554, 0.1082, 0.5884], ["Zr", 0.1348, 0.3453, 0.4809], ["Mg", 0.3411, 0.6995, 0.3652], ["Zr", 0.7363, 0.8144, 0.3697], ["O", 0.2985, 0.247, 0.3936], ["O", 0.3968, 0.8449, 0.3113], ["O", 0.6049, 0.2996, 0.7423], ["Mg", 0.3446, 0.187, 0.4697], ["Zr", 0.788, 0.4568, 0.7825], ["O", 0.369, 0.0423, 0.5145], ["O", 0.5971, 0.9965, 0.7782], ["O", 0.853, 0.3104, 0.7948], ["Mg", 0.87, 0.6453, 0.4663], ["Zr", 0.3796, 0.4193, 0.5646], ["O", 0.8153, 0.6784, 0.7451], ["O", 0.5677, 0.7162, 0.788], ["O", 0.1203, 0.979, 0.7841], ["O", 0.3598, 0.3937, 0.6438], ["O", 0.5237, 0.5031, 0.7316], ["O", 0.8507, 0.13, 0.6021], ["O", 0.0612, 0.483, 0.4931], ["O", 0.8065, 0.9206, 0.724], ["O", 0.5228, 0.6345, 0.5503], ["O", 0.0801, 0.0954, 0.6626], ["O", 0.8984, 0.4252, 0.5818], ["Zr", 0.4012, 0.4617, 0.3818], ["O", 0.0563, 0.7269, 0.4277], ["Zr", 0.1439, 0.1776, 0.8045], ["O", 0.939, 0.5346, 0.2883], ["O", 0.2894, 0.5028, 0.332], ["O", 0.2631, 0.2604, 0.5167], ["Mg", 0.7055, 0.3765, 0.556], ["Zr", 0.0651, 0.4677, 0.7528], ["O", 0.1802, 0.6086, 0.8982], ["Zr", 0.8514, 0.1568, 0.376], ["Mg", 0.1481, 0.7951, 0.7789], ["O", 0.3419, 0.4864, 0.458], ["O", 0.3992, 0.0127, 0.407], ["Zr", 0.2669, 0.0575, 0.3673], ["Mg", 0.1749, 0.2968, 0.6837], ["O", 0.1252, 0.608, 0.3544], ["Zr", 0.2043, 0.041, 0.6978], ["O", 0.701, 0.2162, 0.3562], ["O", 0.6868, 0.8123, 0.6292], ["O", 0.9535, 0.2528, 0.308], ["O", 0.0699, 0.6694, 0.6279], ["Mg", 0.8792, 0.9875, 0.6464], ["Zr", 0.9083, 0.6584, 0.675], ["Mg", 0.5408, 0.025, 0.3393], ["O", 0.0898, 0.8204, 0.7067], ["O", 0.1771, 0.749, 0.5343], ["O", 0.6549, 0.2624, 0.6425], ["Zr", 0.5058, 0.5071, 0.8117], ["O", 0.3333, 0.7476, 0.441], ["O", 0.4826, 0.7607, 0.6959], ["O", 0.8838, 0.47, 0.705], ["O", 0.8294, 0.7327, 0.3269], ["O", 0.693, 0.5724, 0.6474], ["O", 0.261, 0.542, 0.8019], ["O", 0.9663, 0.8145, 0.5195], ["O", 0.0319, 0.3356, 0.4095], ["Mg", 0.5523, 0.1073, 0.4684], ["Zr", 0.5283, 0.3729, 0.6724], ["Mg", 0.4699, 0.7003, 0.4723], ["O", 0.3087, 0.6778, 0.6106], ["O", 0.4894, 0.9644, 0.6338], ["O", 0.5031, 0.3211, 0.5815], ["H", 0.2525, 0.5687, 0.2196], ["H", 0.8749, 0.5128, 0.2593], ["H", 0.3141, 0.843, 0.2976], ["H", 0.4558, 0.1999, 0.2847], ["H", 0.3575, 0.9171, 0.8432], ["H", 0.9965, 0.2174, 0.895], ["H", 0.5158, 0.6611, 0.9088], ["H", 0.204, 0.6906, 0.876]]}, "structure_after_r2scan": {"lattice_angstrom": [[10.97, 0.0, 0.0], [-5.485, 9.5, 0.0], [0.0, 0.0, 25.223]], "sites_fractional": [["W", 0.2393, 0.6323, 0.0636], ["S", 0.9065, 0.2995, 0.002], ["S", 0.9077, 0.2986, 0.1266], ["W", 0.4069, 0.9654, 0.0642], ["S", 0.0711, 0.6327, 0.0028], ["S", 0.0742, 0.6331, 0.1268], ["W", 0.2404, 0.1325, 0.0639], ["S", 0.9069, 0.7991, 0.0022], ["S", 0.9066, 0.7992, 0.1269], ["W", 0.408, 0.4654, 0.0629], ["S", 0.0729, 0.131, 0.0019], ["S", 0.0739, 0.1328, 0.1264], ["W", 0.5734, 0.7988, 0.0642], ["S", 0.2394, 0.4648, 0.0011], ["S", 0.2421, 0.4655, 0.1248], ["W", 0.5735, 0.2988, 0.0641], ["S", 0.2398, 0.965, 0.002], ["S", 0.2407, 0.9664, 0.1265], ["W", 0.7407, 0.6325, 0.0645], ["S", 0.4074, 0.2979, 0.0012], ["S", 0.4069, 0.2997, 0.126], ["W", 0.9066, 0.9655, 0.0644], ["S", 0.576, 0.6337, 0.0019], ["S", 0.5726, 0.6314, 0.1261], ["W", 0.7403, 0.1323, 0.0643], ["S", 0.4069, 0.799, 0.0018], ["S", 0.4059, 0.7979, 0.1263], ["W", 0.907, 0.4659, 0.0649], ["S", 0.5737, 0.1321, 0.002], ["S", 0.5734, 0.1322, 0.1264], ["W", 0.073, 0.7991, 0.0647], ["S", 0.7409, 0.4659, 0.0023], ["S", 0.7397, 0.4653, 0.1268], ["W", 0.0732, 0.2983, 0.0639], ["S", 0.7402, 0.9657, 0.002], ["S", 0.7397, 0.9655, 0.1266], ["O", 0.713, 0.1185, 0.4491], ["Zr", 0.2497, 0.8027, 0.6624], ["O", 0.31, 0.3457, 0.8391], ["Zr", 0.0941, 0.5651, 0.5652], ["Mg", 0.0678, 0.8402, 0.5763], ["O", 0.9028, 0.817, 0.62], ["Zr", 0.628, 0.3621, 0.3798], ["Zr", 0.2193, 0.8581, 0.4634], ["O", 0.3472, 0.9488, 0.7269], ["O", 0.7744, 0.7729, 0.4374], ["Zr", 0.0685, 0.4582, 0.2979], ["Zr", 0.413, 0.7965, 0.7684], ["O", 0.0493, 0.4035, 0.6747], ["O", 0.6217, 0.1796, 0.5406], ["Zr", 0.7441, 0.729, 0.5628], ["O", 0.2282, 0.96, 0.6205], ["O", 0.7482, 0.1519, 0.7006], ["Zr", 0.7467, 0.0813, 0.5238], ["O", 0.2527, 0.2325, 0.7386], ["O", 0.5042, 0.6956, 0.3908], ["O", 0.4467, 0.587, 0.8846], ["O", 0.2044, 0.68, 0.7313], ["O", 0.2879, 0.8291, 0.8287], ["O", 0.1782, 0.4356, 0.5587], ["O", 0.529, 0.9009, 0.5253], ["Zr", 0.4975, 0.8104, 0.5954], ["O", 0.5438, 0.469, 0.3483], ["O", 0.6673, 0.9711, 0.344], ["Zr", 0.5455, 0.1187, 0.7072], ["O", 0.9802, 0.5971, 0.7954], ["Zr", 0.8016, 0.11, 0.773], ["O", 0.9565, 0.15, 0.4946], ["Zr", 0.8474, 0.3042, 0.6425], ["Zr", 0.6285, 0.7248, 0.7053], ["O", 0.9017, 0.0369, 0.819], ["O", 0.3942, 0.1648, 0.6684], ["O", 0.8938, 0.0144, 0.3925], ["Zr", 0.9646, 0.7025, 0.3434], ["O", 0.8198, 0.5156, 0.4007], ["O", 0.0306, 0.2612, 0.7583], ["Zr", 0.9385, 0.9635, 0.4664], ["O", 0.5321, 0.293, 0.4476], ["O", 0.7696, 0.9066, 0.5264], ["O", 0.1156, 0.8973, 0.3247], ["O", 0.6507, 0.4969, 0.8312], ["O", 0.0696, 0.2646, 0.8787], ["O", 0.1287, 0.4986, 0.2225], ["O", 0.1435, 0.0111, 0.4409], ["Mg", 0.0072, 0.5223, 0.419], ["Mg", 0.8913, 0.8784, 0.7766], ["Zr", 0.2265, 0.4732, 0.8775], ["O", 0.7296, 0.5622, 0.5266], ["O", 0.431, 0.1673, 0.3177], ["Zr", 0.4359, 0.1144, 0.5864], ["Zr", 0.1159, 0.3526, 0.4789], ["Mg", 0.3194, 0.7074, 0.362], ["Zr", 0.7138, 0.8197, 0.3677], ["O", 0.2746, 0.2552, 0.3913], ["O", 0.3743, 0.855, 0.3087], ["O", 0.5883, 0.3075, 0.7405], ["Mg", 0.3247, 0.194, 0.4677], ["Zr", 0.7719, 0.4615, 0.781], ["O", 0.3481, 0.0492, 0.5127], ["O", 0.5805, 0.0051, 0.7767], ["O", 0.8396, 0.3172, 0.7929], ["Mg", 0.8467, 0.6502, 0.4632], ["Zr", 0.3609, 0.4264, 0.5632], ["O", 0.7965, 0.6867, 0.7428], ["O", 0.5452, 0.7204, 0.7874], ["O", 0.1025, 0.9833, 0.7833], ["O", 0.3405, 0.3984, 0.6425], ["O", 0.5057, 0.5115, 0.7296], ["O", 0.8323, 0.1372, 0.6013], ["O", 0.0405, 0.4899, 0.4909], ["O", 0.7888, 0.9287, 0.7234], ["O", 0.5054, 0.6413, 0.5496], ["O", 0.0631, 0.0987, 0.6627], ["O", 0.8817, 0.4315, 0.5807], ["Zr", 0.3776, 0.469, 0.3783], ["O", 0.0341, 0.7344, 0.4245], ["Zr", 0.1277, 0.1807, 0.804], ["O", 0.9199, 0.5453, 0.2837], ["O", 0.2662, 0.5099, 0.3275], ["O", 0.2453, 0.2698, 0.5143], ["Mg", 0.6884, 0.3838, 0.5563], ["Zr", 0.0483, 0.4716, 0.7531], ["O", 0.1918, 0.6186, 0.9047], ["Zr", 0.8316, 0.1638, 0.374], ["Mg", 0.1303, 0.797, 0.7787], ["O", 0.321, 0.4955, 0.4547], ["O", 0.377, 0.0211, 0.4053], ["Zr", 0.245, 0.0657, 0.3655], ["Mg", 0.158, 0.3012, 0.6835], ["O", 0.1028, 0.6124, 0.3518], ["Zr", 0.1885, 0.0454, 0.6975], ["O", 0.682, 0.2228, 0.3553], ["O", 0.6695, 0.8173, 0.6284], ["O", 0.9332, 0.261, 0.3059], ["O", 0.0527, 0.6758, 0.6263], ["Mg", 0.8634, 0.9938, 0.6441], ["Zr", 0.891, 0.6645, 0.6732], ["Mg", 0.5207, 0.0326, 0.3377], ["O", 0.074, 0.8243, 0.7059], ["O", 0.1579, 0.7566, 0.5321], ["O", 0.6391, 0.2722, 0.6407], ["Zr", 0.4892, 0.5103, 0.8096], ["O", 0.3117, 0.7563, 0.4379], ["O", 0.4675, 0.7716, 0.6941], ["O", 0.868, 0.4783, 0.7037], ["O", 0.81, 0.7406, 0.3254], ["O", 0.6764, 0.5779, 0.6454], ["O", 0.2246, 0.528, 0.8036], ["O", 0.9469, 0.8204, 0.5171], ["O", 0.0107, 0.3403, 0.4084], ["Mg", 0.533, 0.1162, 0.4664], ["Zr", 0.5104, 0.3801, 0.6706], ["Mg", 0.4481, 0.7086, 0.4692], ["O", 0.2926, 0.6874, 0.6083], ["O", 0.474, 0.9739, 0.6321], ["O", 0.4834, 0.3267, 0.58], ["H", 0.2149, 0.5811, 0.2123], ["H", 0.8591, 0.5267, 0.2536], ["H", 0.2909, 0.8555, 0.2969], ["H", 0.4369, 0.2143, 0.2849], ["H", 0.3385, 0.9215, 0.8443], ["H", 0.9716, 0.2108, 0.8881], ["H", 0.4962, 0.6848, 0.8943], ["H", 0.2062, 0.6992, 0.8834]]}, "definitions": "The barrier for holes is the channel's valence edge less the insulator's, and that for electrons is the insulator's conduction edge less the channel's. By our own rule, the glass's valence edge passes over one filled level for every 20 anions, which in oxides usually puts it 0.2 to 0.7 eV under the highest, and with nitrogen can put it further. Its conduction edge passes over up to as many empty levels that are spread over fewer than ten atoms.", "run_times": ["r²SCAN and HSE06 on the channel in our DFT code, 2 runs (3 to 12 atoms): 22 to 28 s each on 16 vCPUs (AMD EPYC, Intel Xeon).", "melt, quench and vibrations of the glass with PET-MAD, 6 runs (108 atoms): 1,157 to 1,258 s each on 4 vCPUs (Intel Xeon).", "r²SCAN relaxation of the glass in our DFT code, 6 runs (108 atoms): 94 to 515 s each on 16 vCPUs (AMD EPYC, Intel Xeon).", "levels of the glass in our DFT code, once with HSE06 and twice with dielectric-dependent PBE0, 6 runs (108 atoms): 250 to 481 s each on 16 vCPUs (AMD EPYC).", "melt and quench of the film with PET-MAD, 16 runs (128 atoms): 1,158 to 2,817 s each on 4 vCPUs (AMD EPYC, Intel Xeon).", "relaxation of the sheet on the film with PET-MAD and D3, 16 runs (164 atoms): 491 to 962 s each on 4 vCPUs (AMD EPYC).", "r²SCAN+rVV10 relaxation of the stack in our DFT code, 16 runs (164 atoms): 63 to 122 s each on 16 vCPUs (AMD EPYC)."]}